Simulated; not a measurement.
{"formula": "ZnCr2O7", "space_group": "P2_1", "property": "large polarons", "method": {"name": "r²SCAN, by Fröhlich's model and Feynman's solution of it, from the band masses, the Born charges and the vibrations at Γ", "program": "dft", "known_error": "In our tests on six simple semiconductors and halides, the electrons' coupling lay within 20% of the value that follows from measurements in five (listed by Devreese, arXiv:cond-mat/0004497) and was half of it in CuCl (whose measured phonon we took from memory), and holes, edges of d or f bands and compounds of Pb, Bi or Po weren't tested."}, "notes": ["Masses are in electron masses, at the polar phonons' energy from each band edge, and α is the Fröhlich coupling. The model leaves out short-range forces, which can trap a carrier whatever its α.", "Here k is in the reciprocal vectors of the cell that is given.", "The remaining notes are on the crystal's structure and ground state.", "In a chromate or an alkali metal's vanadate, the gap in r²SCAN can be too wide, as four were by 15 to 23% in our tests."], "caution": "Some of these results are doubtful; see the notes after them.", "values": {"electron_frohlich_coupling": 7.06, "electron_polaron_binding_meV": null, "electron_polaron_mass_m_e": null, "hole_frohlich_coupling": 6.23, "hole_polaron_binding_meV": null, "hole_polaron_mass_m_e": null, "mean_longitudinal_polar_phonon_meV": 41}, "structure": {"cell": {"a": 6.344, "b": 8.039, "c": 6.43, "beta": 102.32}, "sites": [["Zn", "2a", -0.0373, 0, 0.3505], ["Cr", "2a", 0.0721, 0.9154, 0.8497], ["Cr", "2a", 0.4414, 0.9986, 0.2565], ["O", "2a", 0.0547, 0.7337, 0.7392], ["O", "2a", 0.0014, 0.0565, 0.668], ["O", "2a", 0.0742, 0.4267, -0.0243], ["O", "2a", 0.2636, 0.9302, 0.3863], ["O", "2a", 0.3234, 0.4094, 0.6625], ["O", "2a", 0.3353, 0.9484, 0.9877], ["O", "2a", 0.4612, 0.1923, 0.2747]], "relaxed_in": "r²SCAN", "starting_structure": "a calculated one from the Alexandria database"}, "ground_state": {"method": "r²SCAN", "program": "dft", "energy_above_hull_meV_per_atom": 49, "magnetic_order": "none"}, "notes_on_the_results": {"notes": ["ε∞ is 3.33 and ε₀ is 6.62, and 1/ε∞ − 1/ε₀, as a mean over directions, is 0.146. The longitudinal polar modes that screen most lie between 12 and 128 meV. One mean stands for them only roughly.", "Electrons, at the zone-boundary point k = (0, 0, 0.5): the conductivity mass is 6.3, and α uses ⟨√m⟩² = 5.3. Summed over the polar modes, α is 7.06, and with a mean phonon of 40 meV the length √(ħ/2mω) is 4.2 Å. The polaron is bound by 331 meV, and its mass is 110. By direction and band, the masses run from about 3.1 to 16 or more, so one mass stands for them only roughly. The polaron's binding and mass count as no value, since so strongly coupled a carrier may well trap itself and hop, which a large polaron's model doesn't describe.", "Holes, at a point near k = (0.49, 0, −0.26): the conductivity mass is 4.5, and α uses ⟨√m⟩² = 4.4. Summed over the polar modes, α is 6.23, and with a mean phonon of 41 meV the length √(ħ/2mω) is 4.6 Å. The polaron is bound by 289 meV, and its mass is 45. With the band's anisotropy, the coupling adds to the polaron's mass, to first order, as α = 7.14 would in a round band. By direction and band, the masses run from about 2.2 to 9.2 or more, so one mass stands for them only roughly. The polaron's binding and mass count as no value, since so strongly coupled a carrier may well trap itself and hop, which a large polaron's model doesn't describe.", "Each band within 0.12 eV of an edge is calculated out to 0.4 Å⁻¹ from it, and interpolated smoothly between the calculated directions. The conductivity mass is from the carriers' mean squared speed in those bands, by Boltzmann's weights. Their kT is set to two fifths of the phonons' energy, so that a parabolic band's current would be carried at that energy.", "For the coupling and the range of masses, a band is taken as a parabola in each direction, which understates α and the polaron's mass where it flattens further out. Where it doesn't reach the phonons' energy, the parabola is fitted where it comes nearest to that, and is rough. In the coupling, a split-off band counts by its Boltzmann factor at 300 K, or is left out if it's over 0.04 eV away and flat in some direction. A polaron's mass is the conductivity mass times the factor that Feynman's whole solution gives for the ellipsoid that best fits its band.", "The remaining notes are on the crystal's structure and ground state.", "The crystal's relaxation moved far from the starting structure."]}, "run_times": {"this_property": ["r²SCAN DFPT Γ-point phonons, permittivity and Born charges with their ground state (20 atoms, 60 k-points, further k-points of its own for the field's response): 1.9 min on 16 vCPUs (Intel Xeon).", "r²SCAN single point with band energies, 2 runs (20 atoms, 36 k-points): 30 s (bands at 105 k-points) and 38 s (bands at 197 k-points) on 16 vCPUs (Intel Xeon).", "r²SCAN single point with band energies, 3 runs (20 atoms, 36 k-points): from 25 s (bands at 1 k-point) to 48 s (bands at 15 k-points) on 4 vCPUs (Intel Xeon), summing to 1.8 min.", "Together these used 55 vCPU-minutes."]}}